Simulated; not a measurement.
{"formula": "MgGeO3", "space_group": "Pbca", "property": "spin–orbit splittings at the band edges", "method": {"name": "r²SCAN with spin–orbit coupling", "program": "dft", "known_error": "In our tests on 11 semiconductors with no atom heavier than tellurium, r²SCAN's split-off energies were typically 5% under the measured ones (in Carrier and Wei, arXiv:cond-mat/0403409), while its gaps are usually too narrow, and its spin splittings have had only one test against measurement (Sakano et al., arXiv:1205.3005)."}, "notes": ["The bands, and so the gap, were made self-consistent with spin–orbit coupling, with no atom moved.", "The crystal has an inversion, which with time reversal keeps every level twofold, so no band's spins are split.", "The remaining notes are on the crystal's structure and ground state.", "A real form can lie above another if it is made at high pressure or temperature. DFT can also misrank two forms, as r²SCAN puts rutile above anatase, and hcp Co above bcc.", "The gap in r²SCAN is typically 20 to 30% too narrow, by our tests."], "caution": "The crystal's structure or ground state is in some doubt; see the notes after the results.", "structure": {"cell": {"a": 5.344, "b": 18.852, "c": 8.947}, "sites": [["Mg", "8c", 0.1506, 0.1233, 0.1569], ["Mg", "8c", 0.1583, 0.1222, 0.5115], ["Ge", "8c", 0.0406, 0.7293, 0.6547], ["Ge", "8c", 0.1939, 0.0278, 0.8398], ["O", "8c", 0.0195, 0.6791, 0.1596], ["O", "8c", 0.0335, 0.6871, 0.4853], ["O", "8c", 0.1283, 0.5557, 0.678], ["O", "8c", 0.1616, 0.1931, 0.7085], ["O", "8c", 0.1696, 0.5696, 0.988], ["O", "8c", 0.184, 0.5647, 0.3379]], "relaxed_in": "r²SCAN", "starting_structure": "a calculated one from the Materials Project"}, "values": {"r²SCAN_gap_without_the_coupling_eV": 3.84, "r²SCAN_gap_with_the_coupling_eV": 3.84, "valence_top_at": "Γ", "conduction_bottom_at": "Γ", "valence_spin_splitting_meV": 0, "valence_spin_splitting_coefficient_α_eV_Å": 0, "conduction_spin_splitting_meV": 0, "conduction_spin_splitting_coefficient_α_eV_Å": 0}, "measured": ["Measured: optical gap 5.68 eV (polycrystal, 295 K, diffuse reflectance)."], "ground_state": {"method": "r²SCAN", "program": "dft", "energy_above_hull_meV_per_atom": 6, "magnetic_order": "none"}, "notes_on_the_results": {"notes": ["Without the coupling, neither edge is a threefold level that lies clear of the other bands, so no split-off energy is given.", "The remaining notes are on the crystal's structure and ground state.", "The crystal lies 6 meV per atom above another structure of this formula, a measured one (COD 9000963) in space group C2/c."]}, "run_times": {"this_property": ["r²SCAN+SOC single point with band energies (80 atoms, 12 k-points, with a search for the band edges over many further k-points): 96 s on 16 vCPUs (AMD EPYC)."]}}